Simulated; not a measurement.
{"formula": "WO2", "space_group": "P2_1/c", "property": "band gap", "method": {"name": "HSE06, without phonons or spin–orbit coupling", "program": "dft", "known_error": "In our one test on a magnet of a 4d or 5d metal HSE06's gap was about 2 eV wider than the measured one, and in 44 magnetic insulators of 3d metals it missed by 0.7 eV on average."}, "notes": ["Whether the gap is direct is judged in the zone of the magnetic cell, which is twice as large as the crystal's primitive cell and folds its bands.", "Spin–orbit coupling, which is left out, may change this gap.", "An atomic sphere holds only a third to three quarters of a 4d or 5d ion's spin.", "The remaining notes are on the crystal's structure and ground state.", "A real form can lie above another if it is made at high pressure or temperature. DFT can also misrank two forms, as r²SCAN puts rutile above anatase, and hcp Co above bcc.", "The gap in r²SCAN+U may be too narrow, but a U on Mo or W can also open a gap in a crystal that is really a metal.", "The magnetic orders were compared without spin–orbit coupling, which is strong on W, and can change which is lowest.", "r²SCAN+U can choose the wrong magnetic order, or give one to a crystal that really has none.", "A U can give moments to a compound with one d electron that really has none, as it does the metal SrVO₃, and VO₂, whose ions really pair."], "caution": "Some of these results are doubtful; see the notes after them.", "values": {"band_gap_eV": 0.19, "gap_type": "indirect", "least_direct_gap_eV": 0.36, "band_gap_with_spin_orbit_eV": null, "sizes_of_the_largest_moments_within_atomic_spheres_μB": {"W": 0.42}}, "structure": {"cell": {"a": 5.747, "b": 4.896, "c": 5.686, "beta": 121.09}, "sites": [["W", "4e", 0.2359, 0.0082, 0.0148], ["O", "4e", 0.1076, 0.7168, 0.7311], ["O", "4e", 0.3938, 0.1987, 0.8015]], "relaxed_in": "r²SCAN+U (U = 3 eV on W)", "starting_structure": "a calculated one from the Open Quantum Materials Database"}, "ground_state": {"method": "r²SCAN+U", "program": "dft", "energy_above_hull_meV_per_atom": 10, "band_gap_eV": 0.8, "band_gap_with_spin_orbit_eV": 0.76, "magnetic_order": "antiferromagnetic", "kind_of_order_is_decided_in_this_method": false}, "notes_on_the_results": {"notes": ["HSE06 can hold up moments and open a false gap in a compound of a 4d or 5d metal that is really a metal, as many ruthenates and molybdates are.", "HSE06 with spin–orbit coupling isn't set up here for magnets. The change that the coupling makes in r²SCAN+U would leave a gap of 0.16 eV, but what it does to this partly filled shell there needn't hold in HSE06.", "The remaining notes are on the crystal's structure and ground state.", "The crystal lies 10 meV per atom above another structure of this formula, one from the Materials Project in space group P4_2/mnm.", "One compound that might be among its lowest competing phases, W₈O₂₁ (from the Materials Project, space group Pbam, with 116 atoms in its primitive cell), went uncalculated, so the energy above the hull may be too low.", "The lowest calculated mixture of competing phases rests on the fitted energy of W, with which that metal's compounds are usually off by 0.1 eV for each of its atoms, and seldom by over 0.3. Alloys and other metal-rich compounds of W are left out in r²SCAN+U, and one of them might lower the mixture.", "The magnetic order is undecided, since a last start reached a state below the one that is given, and no other orders were tried there.", "Relaxed from the opposed order's symmetrised structure, with the net moment held at 8 μB in the primitive cell, the crystal reaches a state with parallel spins that lies 29 meV per W below the state that is given.", "A U works against bonds between atoms of Mo or W, and favours moments in their place: in our tests with r²SCAN, it removed the pairs of MoO₂'s measured structure, and took the real La₂Mo₂O₇ from 9 to 67 meV per atom above the hull. This crystal has such bonds, so its energy above the hull is probably too high. Here such atoms have moments and lie near enough to bond, so those moments, the structure and any gap may be false."]}, "run_times": {"this_property": ["HSE06 single point with band energies, 5 runs (24 atoms, 32 k-points, spin-polarised): from 53 s (bands at 9 k-points) to 83 s (bands at 10 k-points) on 16 vCPUs (AMD EPYC), summing to 6.0 min.", "PBEsol+U single point, 2 runs (24 atoms, 12 k-points, spin-polarised): 8 to 9 s each on 4 vCPUs (AMD EPYC).", "PBEsol+U search for the lowest filling of the orbitals (24 atoms, 12 k-points, spin-polarised, light settings): 60 s on 4 vCPUs (AMD EPYC).", "Together these used 1.7 vCPU-hours."]}}